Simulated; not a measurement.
{"formula": "ZrCu4Ag", "space_group": "F-43m", "property": "Bader charges", "method": {"name": "r²SCAN, with Bader's analysis of the density", "program": "our DFT code", "known_error": "In our tests on over 100 crystals, our DFT code's and VASP's mean charges of an element differed by 0.01 e in the median, and by about 0.3 e at most, in perchlorates, where our DFT code's match a calculation with all the electrons."}, "notes": ["A Bader charge is not an oxidation state: in a salt it's usually smaller, and in an alloy it also counts how the atoms share the space.", "Our own script averages the atoms' charges, and gives any maximum of the density on a bond between two like atoms of a non-metal or metalloid to those atoms.", "Electrons between the atoms, as in an electride, count as an atom's unless the density has a maximum there."], "values": {"mean_charges_e": {"Zr": 1.67, "Cu": -0.31, "Ag": -0.42}, "mean_basin_volumes_Å3": {"Zr": 13.8, "Cu": 12.9, "Ag": 17.9}}, "structure": {"cell": {"a": 6.935}, "sites": [["Zr", "4a", 0, 0, 0], ["Cu", "16e", 0.6245, 0.6245, 0.6245], ["Ag", "4c", 0.25, 0.25, 0.25]], "relaxed_in": "r²SCAN", "starting_structure": "a calculated one from the Materials Project"}, "ground_state": {"method": "r²SCAN", "program": "our DFT code", "energy_above_hull_meV_per_atom": 0, "magnetic_order": "none"}, "run_times": {"this_property": ["Our DFT code, r²SCAN single point with Bader charges (6 atoms, 1,024 k-points): 12 s on 4 vCPUs (AMD EPYC)."]}}